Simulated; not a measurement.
{"formula": "YbCrF5", "space_group": "C2/c", "property": "orbital make-up of the electronic states", "method": {"name": "r²SCAN+U (U = 1 eV on Cr), with Löwdin's projections of the states", "program": "our DFT code", "known_error": "In our tests on eleven compounds of Cr to Ni, VASP's U, which acts on other orbitals than our DFT code's, gave the d states 1 to 9 points more of the valence edge, in one made the lowest empty state another band's, and moved the d states' centre up by up to 0.4 eV and the anion's p down by up to 0.6 in the five where those were compared, while another choice of orbitals often changes a share by 10 to 60% of itself."}, "notes": ["Our DFT code projects the states on free atoms' orbitals, made orthogonal by Löwdin's method, and our own script averages over energy, so counts and shares are approximate.", "A shell's centre is the mean energy of the middle 80% of its filled states, over all its element's atoms, and its marks are the means around their 10% and 90% points. Its count includes its share of the bonds, so a formally empty shell has one too.", "What a shell has below the lowest energy that is counted, as in the 2s bands of N, O and F, is left out, so its count can be short.", "Energies are from the Fermi level, and states are counted down to −12 eV. A shell may have gaps between its marks, so its centre is a mean and needn't be a level. Weight in a distant band can pull a mark far out, and the centre too.", "The U lowers the filled states of the shell that it acts on and raises the empty ones, so these figures depend on its size.", "Densities of states are of both spins, and are converged to about 5%, except beside narrow peaks and in dips. Those at the Fermi level are averaged over about 0.1 eV, so beside a steep edge they take in its tail.", "The rest of the states lies in shells that aren't named, such as most elements' outer s, or in no orbital, as between the atoms. Most metals' empty p shells aren't projected on, so their neighbours' counts and shares take in part of that weight.", "The d shell of Yb is wide enough to take in part of the neighbours' states, so its weight in the filled states and at the Fermi level can be too high.", "These states are calculated without spin–orbit coupling, which would split Yb 4f.", "The remaining notes are on the crystal's structure and ground state.", "r²SCAN binds trivalent Yb too weakly, by about 0.6 eV for each Yb atom beyond its usual error, and divalent YbCl₂ by 0.4, in our tests against measurement. It also puts Yb's filled 4f levels too high, which narrows the gap of a compound of divalent Yb or closes it.", "r²SCAN+U can choose the wrong magnetic order, or give one to a crystal that really has none."], "caution": "The crystal's structure or ground state is in some doubt; see the notes after the results.", "structure": {"cell": {"a": 9.045, "b": 6.463, "c": 7.75, "beta": 115.32}, "sites": [["Yb", "4e", 0, 0.4507, 0.25], ["Cr", "4a", 0, 0, 0], ["F", "4e", 0, 0.0913, 0.25], ["F", "8f", 0.0116, 0.3037, 0.969], ["F", "8f", 0.234, 0.0226, 0.6201]], "relaxed_in": "r²SCAN+U (U = 1 eV on Cr)", "starting_structure": "a guess, made by putting other elements into another crystal's structure, and relaxing or resizing it with learned potentials"}, "values": {"filled_shells": {"Yb 5d": {"electrons_per_atom": 0.7, "centre_eV": -7.35, "lower_mark_eV": -8.5, "upper_mark_eV": -5.5}, "Yb 4f": {"electrons_per_atom": 13.5, "centre_eV": -0.97, "lower_mark_eV": -1.3, "upper_mark_eV": -0.5}, "Cr 3d": {"electrons_per_atom": 4.0, "centre_eV": -4.01, "lower_mark_eV": -8.0, "upper_mark_eV": -1.6}, "F 2p": {"electrons_per_atom": 5.6, "centre_eV": -6.97, "lower_mark_eV": -8.4, "upper_mark_eV": -5.8}}, "states_at_the_fermi_level_per_eV_per_atom": 0.82, "mean_states_per_eV_per_atom_in_ranges_from_the_fermi_level": {"−1.5 to 0 eV": 1.23, "−0.3 to 0 eV": 0.33, "0 to 0.3 eV": 0.32, "0 to 1.5 eV": 0.2}, "shares_at_the_fermi_level_percent": {"Yb 4f": 89, "Cr 3d": 8, "F 2p": 2, "the rest": 1}, "states_at_the_fermi_level_per_eV_per_atom_of_its_element": {"Yb 5d": 0.005, "Yb 4f": 5.06, "Cr 3d": 0.46, "F 2p": 0.025}}, "ground_state": {"method": "r²SCAN+U", "program": "our DFT code", "energy_above_hull_meV_per_atom": 0, "magnetic_order": "antiferromagnetic"}, "notes_on_the_results": {"notes": ["Within 1.5 eV of the Fermi level the density of states, per eV and atom and averaged over about 0.1 eV, is highest (5.55) at −1.05 eV. It stays above half of that from −1.18 to −0.98 eV. Unaveraged, it is under 0.002, as in a gap or a very light band, from about +0.68 to +1.23 eV.", "The remaining notes are on the crystal's structure and ground state.", "The lowest calculated mixture of competing phases rests on the fitted energy of Cr, with which that metal's compounds are usually off by 0.1 eV for each of its atoms, and seldom by over 0.3. Alloys and other metal-rich compounds of Cr are left out in r²SCAN+U, and one of them might lower the mixture.", "The electrons with a U may settle in several states, and this is the lowest that a search found in this cell.", "The crystal comes out as a metal with its U, which suits insulators: a U favours moments, and an order of charges or orbitals that would open a gap can be missed."]}, "run_times": {"this_property": ["Our DFT code, r²SCAN+U single point with density of states, with its SCF unconverged (28 atoms, 140 k-points, 910-point k-mesh for the density of states, spin-polarised): 15 min on 16 vCPUs (Intel Xeon).", "Our DFT code, r²SCAN+U single point with density of states (28 atoms, 140 k-points, 910-point k-mesh for the density of states, spin-polarised): 28 min on 32 vCPUs (Intel Xeon).", "Together these used 19 vCPU-hours."]}}